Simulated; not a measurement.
{"formula": "Ga2UBr8", "space_group": "C2/m", "property": "effective masses", "method": {"name": "r²SCAN+rVV10 without spin–orbit coupling or phonons, as the bare bands' conductivity masses, averaged over each edge's carriers at 300 K", "program": "The DFT code and BoltzTraP2 26.3.1"}, "notes": ["A carrier's mass is the harmonic mean over directions.", "The distance to the next band is the least at one k-point, among the states within 0.1 eV of the edge.", "A density-of-states mass is that of one band with both spins which would hold as many carriers.", "The moments are held in their order, which a real crystal may have lost at 300 K. Another order, even of nearly the same energy, can halve or double a heavy mass.", "Values are capped at 50 mₑ. A heavier mass is only rough, and the interpolation's noise can make it far too light.", "In reality an actinide's 5f bands are much changed by spin–orbit coupling and by correlation, which are left out, so the figures for any edge that is made of them are only a rough guide.", "Coordinates of k are in the reciprocal axes of the conventional cell.", "The remaining notes are on the crystal's structure and ground state.", "A partly filled 5f shell has several states in r²SCAN, and a calculation can end in one that is up to 0.1 eV per atom above the lowest, with another gap and another ranking of the magnetic orders.", "The ground state's moments on uranium are the spins alone, without the orbital moments that spin–orbit coupling brings. The real moments on uranium, and their order, may be quite different, or they may vanish.", "r²SCAN puts the filled 5f levels of uranium too high and the empty ones too low, so the real gap may be much wider than r²SCAN's, as it was by 1.5 to 2 eV in our tests of three dioxides.", "With spin–orbit coupling a gap in r²SCAN+rVV10 is usually too narrow, so it needn't be nearer the real one than the gap without.", "r²SCAN+rVV10 can choose the wrong magnetic order, or give one to a crystal that really has none."], "caution": "Some of these results are doubtful; see the notes after them.", "values": {"electron_mass_mₑ": 9.6, "electron_masses_by_direction_mₑ": {"at 16° from the normal to the ab plane": 4.8, "along b": 14, "at 16° from a": 29}, "electron_density_of_states_mass_mₑ": 4.6, "effective_density_of_conduction_states_at_300_K_per_cm3": 2.5e+20, "conduction_bottom_at": "zone-boundary point k = (0, 0, 0.5)", "distance_to_the_next_conduction_band_of_its_spin_eV": 0.04, "distance_to_the_conduction_bottom_of_the_other_spin_eV": 0.87, "hole_mass_mₑ": "over 50", "hole_masses_by_direction_mₑ": {"along c": "over 50", "along b": "over 50", "normal to the bc plane": "over 50"}, "hole_density_of_states_mass_mₑ": 15, "effective_density_of_valence_states_at_300_K_per_cm3": 1.4e+21, "valence_top_at": "zone-boundary point k = (1, 0, −0.5)", "distance_to_the_next_valence_band_of_its_spin_eV": 0.03, "distance_to_the_valence_top_of_the_other_spin_eV": 0.4}, "structure": {"cell": {"a": 12.72, "b": 8.252, "c": 9.121, "beta": 129.01}, "sites": [["Ga", "4i", 0.0899, 0, 0.6668], ["U", "2a", 0, 0, 0], ["Br", "4i", 0.2621, 0, 0.3014], ["Br", "4i", 0.3121, 0, 0.7864], ["Br", "8j", 0.0552, 0.2234, 0.8113]], "relaxed_in": "r²SCAN+rVV10", "starting_structure": "a calculated one from the Alexandria database"}, "ground_state": {"method": "r²SCAN+rVV10", "program": "dft", "energy_above_hull_meV_per_atom": 44, "magnetic_order": "ferromagnetic", "kind_of_order_is_decided_in_this_method": false}, "notes_on_the_results": {"notes": ["Holes, whose edge lies at the zone-boundary point k = (1, 0, −0.5): 54 mₑ along c, 190 along b and 410 normal to the bc plane, with a harmonic mean of 110. Their density-of-states mass, that of one band with both spins which would hold as many carriers as all their valleys do, is 14.8 mₑ. At the edge's own wavevector, the next band of its spin lies 0.10 eV lower. Among the states within 0.1 eV of the edge, that vertical distance falls to about 0.03 eV. The other spin's edge lies about 0.40 eV lower.", "HSE06 puts the valence top at zone-boundary point k = (0, 0, 0.5), so the holes' masses may differ from these.", "The gap of these bands, 1.16 eV, is well under HSE06's, 2.51, so their edges may be other states than the real ones, or have other shapes.", "The remaining notes are on the crystal's structure and ground state.", "The crystal's relaxation moved far from the starting structure.", "The magnetic order is undecided, since the lowest states are too close to rank with confidence. The spins lie 7.6 Å or more apart and hardly couple, so they would be paramagnetic at all but the lowest temperatures."], "on_the_method": {"known_error": "We have no test on magnets or on bands as narrow as its electrons' and holes', whose masses depend strongly on the functional, and whose real carriers often hop as small polarons."}}, "run_times": {"this_property": ["r²SCAN+rVV10 single point with band energies, 4 runs (11 atoms, 128 k-points, spin-polarised): from 36 s (bands at 48 k-points) to 2.1 min (bands at 320 k-points) on 16 vCPUs, summing to 6.0 min.", "BoltzTraP2, band interpolation and Boltzmann transport (11 atoms, 7 bands, 187 irreducible k-points): 5 s on 4 vCPUs (AMD EPYC).", "Together these used 97 vCPU-minutes."]}}